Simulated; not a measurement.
{"formula": "AgMo6Se8", "space_group": "R-3", "property": "electric field gradients and quadrupole couplings", "method": {"name": "r²SCAN", "program": "dft", "known_error": "In our tests on 74 crystals, 83 quadrupole couplings of various elements lay typically 10% from the measured ones, and within 25% four times in five, though small ones can be far off."}, "notes": ["The gradients are for atoms at rest. Vzz is the tensor's principal value of largest size. A coupling is the size of eQVzz/h, for the isotope's tabulated quadrupole moment Q (Stone, IAEA, INDC(NDS)-0833, 2021). A site's number counts its element's sites in the structure's order."], "caution": "Some of these results are doubtful; see the notes after them.", "structure": {"cell": {"a": 9.807, "c": 11.345}, "sites": [["Ag", "3a", 0, 0, 0], ["Mo", "18f", 0.0151, 0.1645, 0.4017], ["Se", "6c", 0, 0, 0.2244], ["Se", "18f", 0.0118, 0.3785, 0.253]], "relaxed_in": "r²SCAN", "starting_structure": "a calculated one from the Materials Project"}, "values": {"sites": {"Ag": {"Vzz_1e21_V_per_m2": -11.4, "asymmetry": 0.0}, "Mo": {"Vzz_1e21_V_per_m2": 2.5, "asymmetry": 0.23, "Vzz_axis": "towards a neighbouring Se", "isotope": "95Mo", "quadrupole_coupling_size_MHz": 1.33, "highest_NQR_line_MHz": 0.395}, "Se1": {"Vzz_1e21_V_per_m2": 5.29, "asymmetry": 0.0}, "Se2": {"Vzz_1e21_V_per_m2": -8.1, "asymmetry": 0.58}}}, "ground_state": {"method": "r²SCAN", "program": "dft", "energy_above_hull_meV_per_atom": 41, "magnetic_order": "none", "kind_of_order_is_decided_in_this_method": false}, "notes_on_the_results": {"notes": ["By Löwdin's projections, Mo's d orbitals hold 5.21 electrons, and dxy + dx²−y² − (dxz + dyz)/2 − dz² is +0.06, with z along the axis of Vzz. These counts move charge from anions to cations, so they compare only between sites with like neighbours, and to about 0.03 electron. A positive imbalance makes Vzz more positive, but uneven p orbitals, which aren't counted, often outweigh it.", "At Ag, Se1 and Se2, a coarser mesh of k-points may change the gradient by up to a quarter, or by 0.04 × 10²¹ V/m² where it is small.", "The remaining notes are on the crystal's structure and ground state.", "The magnetic order is undecided, since the lowest states are too close to rank with confidence."]}, "run_times": {"this_property": ["r²SCAN single point with electric field gradients, 2 runs (15 atoms): 11 s (275 k-points) and 17 s (648 k-points) on 16 vCPUs (AMD EPYC).", "r²SCAN single point (15 atoms, 275 k-points): 17 s on 16 vCPUs (AMD EPYC).", "Together these used 12 vCPU-minutes."]}}